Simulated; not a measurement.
{"formula": "Na2DyBiSe4", "space_group": "P2/m", "property": "refractive index and optical absorption", "method": {"name": "r²SCAN+rVV10 by independent particles, moved to HSE06's gap, without excitons, local fields, phonons or spin–orbit coupling", "program": "Our DFT code (and our DFT code for the ground state's spin–orbit coupling)", "known_error": "We have no test with 4f electrons held in the core, and in our tests on 54 other crystals with direct gaps over 1.2 eV, it missed the refractive index measured below the gap by 3% on average."}, "notes": ["If p, d or f levels of Bi form a band edge, spin–orbit coupling mixes them, which can shrink the spread between polarisations. The 4f electrons of Dy are held in the core, so every transition from or to them is missing, and the real crystal can absorb light below these onsets.", "The onsets share the error of HSE06's gap. In our tests on 56 compounds of Tl, Pb or Bi, HSE06 without spin–orbit coupling missed the measured gap by 0.5 eV on average, and was usually too wide.", "Coordinates of k are in the reciprocal axes of the conventional cell.", "The remaining notes are on the crystal's structure and ground state.", "Dy is calculated as trivalent, with its 4f electrons held in the core, so their moment and levels are left out. Its PAW file is pslibrary's, regenerated with an added f projector that was set by agreement with VASP.", "Without spin–orbit coupling, the gap in r²SCAN+rVV10 of a compound of Pb, Bi or Po can be far wider than the real one, as it is in PbTe and Bi₂Te₃.", "With spin–orbit coupling a gap in r²SCAN+rVV10 is usually too narrow, so it needn't be nearer the real one than the gap without."], "values": {"refractive_index_at_long_wavelengths": 2.74, "electronic_permittivity": 7.51, "refractive_index_at_589_nm": 3.05, "refractive_index_at_589_nm_by_polarisation": {"nearly perpendicular to the ab plane": 2.84, "at 7° from a": 3.14, "along b": 3.17}, "birefringence_at_long_wavelengths": 0.21, "birefringence_at_589_nm": 0.329, "abbe_number": null, "onset_of_direct_absorption_at_1_per_μm_eV": 2.69, "onset_above_band_gap_eV": 0.4, "onset_of_direct_absorption_at_10_per_μm_eV": 3.11, "direct_absorption_at_589_nm_per_μm": 0, "efficiency_of_an_ideal_solar_cell_0.5_μm_thick_by_direct_absorption_percent": 8.8}, "structure": {"cell": {"a": 7.207, "b": 4.139, "c": 7.302, "beta": 109.07}, "sites": [["Na", "1a", 0, 0, 0], ["Na", "1e", 0.5, 0.5, 0], ["Dy", "1f", 0, 0.5, 0.5], ["Bi", "1g", 0.5, 0, 0.5], ["Se", "2m", 0.2389, 0, 0.7341], ["Se", "2n", 0.2468, 0.5, 0.2607]], "relaxed_in": "r²SCAN+rVV10", "starting_structure": "a calculated one from the Alexandria database"}, "ground_state": {"method": "r²SCAN+rVV10", "program": "Our DFT code, and our DFT code for spin–orbit coupling", "energy_above_hull_meV_per_atom": 4, "magnetic_order_without_4f_moments": "none"}, "notes_on_the_results": {"notes": ["Every transition is moved up by 0.27 eV, which makes the least direct gap 2.47 eV, as in HSE06. The band gap in HSE06 is 2.29 eV, and without phonons nothing is absorbed between the two.", "The transition across r²SCAN+rVV10's least direct gap, at the zone-boundary point k = (0.5, 0, 0), is allowed: its Kane energy 2|p|²/m is 1.61 eV, as a mean over polarisations.", "Some polarisation reaches 1 per μm at 2.50 eV, and at 2.86 eV all of them do, a spread of 0.36 eV. The first polarisation lies at 8° from a and the last at 3° from c, 76° apart.", "Up to 9 eV, the mean ε₂, smoothed by 0.1 eV, has a peak of 16 at 4.1 eV.", "The mean index rises by 0.3309 from 656 to 486 nm, for an Abbe number of 6.2, which doesn't count, since the crystal absorbs at or near those wavelengths.", "The mean indices, the absorption, its onsets and the efficiency are from n and k averaged over the three principal polarisations, whose permittivities are the eigenvalues of the complex tensor. The electronic permittivity is the mean of those eigenvalues in the static limit, and so needn't be the mean index squared.", "Sunlight (AM1.5G) offers 9.1 mA/cm² above the band gap of 2.29 eV, of which a film 500 nm thick on a mirror, with no reflection at its front, absorbs 4.8 by direct transitions. With only the radiative loss of a perfect absorber with that gap, a film's efficiency would be 8.8%.", "Spin–orbit coupling, which is left out, narrows the least direct gap by an estimated 0.50 eV, and may move the onsets by as much. The absorption at 589 nm could then be much stronger. A solar cell's efficiency could be far from this one. That estimate is from r²SCAN's gaps with and without the coupling, in our DFT code.", "The remaining notes are on the crystal's structure and ground state.", "The earlier builds can't add it with PAW files that hold 4f electrons in the core. The two runs' gaps are 1.58 eV with the coupling and 2.05 eV without it, and the gap that is given adds that change to the ground state's own."]}, "run_times": {"this_property": ["Our DFT code, HSE06 single point with band energies (8 atoms, 48 k-points, bands at 6 k-points): 94 s on 16 vCPUs (Intel Xeon).", "Our DFT code, r²SCAN+rVV10 single point with independent-particle optics (8 atoms, 80 k-points, 97 bands, k·p interpolation between the k-points): 1.7 min on 4 vCPUs (Intel Xeon).", "Our DFT code, r²SCAN+rVV10 single point with independent-particle optics (8 atoms, 80 k-points, 1 k-point for the optics, 20 empty bands): 34 s on 4 vCPUs (Intel Xeon).", "Together these used 34 vCPU-minutes."]}}